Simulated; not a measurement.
{"formula": "AuTe2I", "space_group": "Pmma", "property": "electron–phonon coupling and superconductivity", "method": {"name": "An attempt at harmonic phonons and their coupling to the electrons by linear response in PBEsol, with spin–orbit coupling, and then at the isotropic Eliashberg equations, with an assumed μ* of 0.13, the conventional value (arXiv:cond-mat/9604124), which we take at the phonons' root mean square energy", "program": "dft"}, "notes": ["The DFT code relaxed the crystal again in PBEsol, where its volume is 3.5% smaller and its cell's proportions change by 3%. Linear response gave its harmonic phonons and their coupling to the electrons, with spin–orbit coupling, on a mesh that stands for a supercell 12 Å wide. The electrons' smearing of 0.4 eV, with which the phonons were calculated, can hide a weak charge-density wave. For the sums over the Fermi surface, the phonons and their coupling were interpolated onto a much denser mesh.", "The second relaxation and the linear response have no dispersion forces.", "The second relaxation has no spin–orbit coupling.", "It's in PBEsol since we don't run r²SCAN's linear response with spin–orbit coupling."], "caution": "Some of these results are doubtful; see the notes after them.", "structure": {"cell": {"a": 12.763, "b": 4.075, "c": 4.764}, "sites": [["Au", "2a", 0, 0, 0], ["Te", "4j", 0.0811, 0.5, 0.3036], ["I", "2e", 0.25, 0, 0.7709]], "relaxed_in": "r²SCAN+rVV10", "starting_structure": "a measured one from the Crystallography Open Database"}, "values": {"electron_phonon_coupling_lambda": null, "superconducting_temperature_K": null}, "ground_state": {"method": "r²SCAN+rVV10", "program": "dft", "energy_above_hull_meV_per_atom": 0, "magnetic_order": "none"}, "notes_on_the_results": {"notes": ["No value is given. It is a semimetal or a poor metal, with a plasma energy of 1.3 eV in PBEsol, whose few carriers depend too much on the functional and the mesh.", "The run's numbers follow all the same. They may be far off.", "Coupling: λ = 0.13, with 0.13 states per eV per atom at PBEsol's Fermi level. The phonons that couple have a logarithmic mean of 6.4 meV and a root mean square of 10.8 meV, so λ⟨ω²⟩ = 15 meV². That product goes inversely as the mass of the atoms that move, so it weighs light atoms most, and compares the strength of scattering only between crystals of like masses. The highest phonon is 20.8 meV.", "Phonons under 6.6 meV give half of λ. By wavevector, the 10% of the zone that couples most strongly gives half. The three lowest of the 24 branches give 26%. By the atoms that move, Au gives 0.03, Te gives 0.06 and I gives 0.04.", "Transition: the isotropic Eliashberg equations give none down to 0.1 K with an assumed repulsion of μ* = 0.13, or even 0.10.", "The coupling makes the electrons 1 + λ = 1.13 times as heavy, and with that their heat capacity over the temperature is γ = 1.36 mJ/(mol K²) per formula unit. The bands alone give a plasma energy of E = 1.3 eV and a Fermi speed of v = 0.39 × 10⁶ m/s, in the mean over directions. With no isotropic transition, no gap, penetration depth or coherence length is given.", "With an eighth of the points on the mesh for the Fermi surface, λ comes out within 1%. The density of states on the mesh for the Fermi surface is 3% below the converged one, so λ is probably about as much too low. The figure that is given for the states at the Fermi level is the converged one, and not the mesh's. The phonons' own mesh wasn't refined. The phonons were calculated directly at none of the wavevectors that would double the primitive cell, so an instability there could be missed. The usual correction of the interpolated phonons, from a finer mesh of k-points, couldn't be had, so they are interpolated plainly, which can put λ a fifth or more off.", "The remaining notes are on the crystal's structure and ground state.", "Spin–orbit coupling takes the ground state's density of states at the Fermi level from 0.08 to 0.11 per eV per atom."], "on_the_method": {"known_error": "In our tests on 11 heavy superconductors it gave 0.4 to 3.4 times the measured transition temperatures, and typically 0.8 times. Those runs had passed the checks that this one failed."}}, "run_times": {"this_property": ["PBEsol single point (8 atoms, 40 k-points): 14 s on 4 vCPUs (Intel Xeon).", "PBEsol relaxation (8 atoms, 168 k-points, 8 steps): 69 s on 4 vCPUs (Intel Xeon).", "PBEsol relaxation (8 atoms, 378 k-points, 5 steps): 20 s on 16 vCPUs (Intel Xeon).", "PBEsol+SOC DFPT electron–phonon coupling with its ground state, Boltzmann resistivity and Eliashberg equations (8 atoms, 243 k-points, 9-point q-mesh, 4,608-point fine k- and q-mesh): 2.4 h on 60 vCPUs (Intel Xeon).", "Together these used 144 vCPU-hours."]}}